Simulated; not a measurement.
{"formula": "Hf3O", "space_group": "P6_322", "property": "orbital make-up of the electronic states", "method": {"name": "r²SCAN, with Löwdin's projections of the states", "program": "our DFT code", "known_error": "In our tests on 61 crystals, our DFT code and VASP agreed within 0.05 eV on a centre and 1 point on a share nine times in ten, but another choice of orbitals often changes a share by 10 to 60% of itself, and typically moves a centre by 0.1 eV, or by 0.3 for an early metal's d and 0.7 for a metal's p."}, "notes": ["Our DFT code projects the states on free atoms' orbitals, made orthogonal by Löwdin's method, and our own script averages over energy, so counts and shares are approximate.", "A shell's centre is the mean energy of the middle 80% of its filled states, over all its element's atoms, and its marks are the means around their 10% and 90% points. Its count includes its share of the bonds, so a formally empty shell has one too.", "What a shell has below the lowest energy that is counted, as in the 2s bands of N, O and F, is left out, so its count can be short.", "Energies are from the Fermi level, and states are counted down to −12 eV. A shell may have gaps between its marks, so its centre is a mean and needn't be a level. Weight in a distant band can pull a mark far out, and the centre too.", "Densities of states are of both spins, and are converged to about 5%, except beside narrow peaks and in dips. Those at the Fermi level are averaged over about 0.1 eV, so beside a steep edge they take in its tail.", "The rest of the states lies in shells that aren't named, such as most elements' outer s, or in no orbital, as between the atoms. Most metals' empty p shells aren't projected on, so their neighbours' counts and shares take in part of that weight.", "These states are calculated without spin–orbit coupling, which would split Hf 5d."], "caution": "The crystal's structure or ground state is in some doubt; see the notes after the results.", "structure": {"cell": {"a": 5.57, "c": 5.099}, "sites": [["Hf", "6g", 0.3363, 0, 0], ["O", "2c", "1/3", "2/3", 0.25]], "relaxed_in": "r²SCAN", "starting_structure": "a calculated one from the Alexandria database"}, "values": {"filled_shells": {"Hf 5d": {"electrons_per_atom": 2.9, "centre_eV": -1.95, "lower_mark_eV": -6.2, "upper_mark_eV": -0.5}, "O 2p": {"electrons_per_atom": 4.8, "centre_eV": -7.58, "lower_mark_eV": -8.3, "upper_mark_eV": -5.7}}, "states_at_the_fermi_level_per_eV_per_atom": 0.54, "mean_states_per_eV_per_atom_in_ranges_from_the_fermi_level": {"−1.5 to 0 eV": 0.7, "−0.3 to 0 eV": 0.53, "0 to 0.3 eV": 0.47, "0 to 1.5 eV": 0.61}, "shares_at_the_fermi_level_percent": {"Hf 5d": 90, "O 2p": 2, "the rest": 8}, "states_at_the_fermi_level_per_eV_per_atom_of_its_element": {"Hf 5d": 0.65, "O 2p": 0.038}}, "ground_state": {"method": "r²SCAN", "program": "our DFT code", "energy_above_hull_meV_per_atom": 12, "magnetic_order": "none"}, "notes_on_the_results": {"notes": ["Within 1.5 eV of the Fermi level the density of states, per eV and atom and averaged over about 0.1 eV, is highest (1.03) at −1.25 eV. It stays above half of that from −2.73 to −0.68 eV, which reaches beyond those 1.5 eV. Within 1.5 eV of the Fermi level it is lowest (0.38) at −0.55 eV.", "The remaining notes are on the crystal's structure and ground state.", "Another structure of this formula, one built by analogy with a form of Zr₃O, in space group R-3c, lies 6 meV per atom below the crystal."]}, "run_times": {"this_property": ["Our DFT code, r²SCAN single point with density of states (8 atoms, 448 k-points, 2,548-point k-mesh for the density of states): 86 s on 4 vCPUs (AMD EPYC)."]}}